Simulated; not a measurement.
{"formula": "CaLa2Pd9", "space_group": "P4/mmm", "property": "Bader charges", "method": {"name": "r²SCAN, with Bader's analysis of the density", "program": "our DFT code", "known_error": "In our tests on over 100 crystals, our DFT code's and VASP's mean charges of an element differed by 0.01 e in the median, and by about 0.3 e at most, in perchlorates, where our DFT code's match a calculation with all the electrons."}, "notes": ["A Bader charge is not an oxidation state: in a salt it's usually smaller, and in an alloy it also counts how the atoms share the space.", "Our own script averages the atoms' charges, and gives any maximum of the density on a bond between two like atoms of a non-metal or metalloid to those atoms.", "Electrons between the atoms, as in an electride, count as an atom's unless the density has a maximum there."], "structure": {"cell": {"a": 4.18, "c": 12.423}, "sites": [["Ca", "1a", 0, 0, 0], ["La", "2g", 0, 0, 0.3277], ["Pd", "1c", 0.5, 0.5, 0], ["Pd", "2e", 0, 0.5, 0.5], ["Pd", "2h", 0.5, 0.5, 0.3325], ["Pd", "4i", 0, 0.5, 0.1628]], "relaxed_in": "r²SCAN", "starting_structure": "a calculated one from the Alexandria database"}, "values": {"mean_charges_e": {"Ca": 1.34, "La": 1.47, "Pd": -0.48}, "mean_basin_volumes_Å3": {"Ca": 11.6, "La": 17.9, "Pd": 18.8}}, "ground_state": {"method": "r²SCAN", "program": "our DFT code", "energy_above_hull_meV_per_atom": 22, "magnetic_order": "none"}, "run_times": {"this_property": ["Our DFT code, r²SCAN single point with Bader charges (12 atoms, 392 k-points): 26 s on 4 vCPUs (Intel Xeon)."]}}